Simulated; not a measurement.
{"formula": "MnH2P2O7", "space_group": "C2/c", "property": "orbital make-up of the electronic states", "method": {"name": "r²SCAN+U (U = 1.7 eV on Mn), with Löwdin's projections of the states", "program": "our DFT code", "known_error": "In our tests on eleven compounds of Cr to Ni, VASP's U, which acts on other orbitals than our DFT code's, gave the d states 1 to 9 points more of the valence edge, in one made the lowest empty state another band's, and moved the d states' centre up by up to 0.4 eV and the anion's p down by up to 0.6 in the five where those were compared, while another choice of orbitals often changes a share by 10 to 60% of itself."}, "notes": ["Our DFT code projects the states on free atoms' orbitals, made orthogonal by Löwdin's method, and our own script averages over energy, so counts and shares are approximate.", "A shell's centre is the mean energy of the middle 80% of its filled states, over all its element's atoms, and its marks are the means around their 10% and 90% points. Its count includes its share of the bonds, so a formally empty shell has one too.", "Energies are from the valence-band top, and states are counted down to −12 eV. A shell may have gaps between its marks, so its centre is a mean and needn't be a level. Weight in a distant band can pull a mark far out, and the centre too.", "The U lowers the filled states of the shell that it acts on and raises the empty ones, so these figures depend on its size.", "The shares of the highest filled and the lowest empty state are means over any states that are degenerate with them. Those within 0.3 eV can differ, since a flatter band nearby can outweigh that state.", "The remaining notes are on the crystal's structure and ground state.", "In our tests on oxides of divalent Mn or Ni, the gap in r²SCAN with a U was mostly too narrow, by up to 1.8 eV.", "r²SCAN+U can choose the wrong magnetic order, or give one to a crystal that really has none."], "caution": "Some of these results are doubtful; see the notes after them.", "values": {"filled_shells": {"Mn 3d": {"electrons_per_atom": 5.1, "centre_eV": -1.84, "lower_mark_eV": -4.8, "upper_mark_eV": -0.3}, "H 1s": {"electrons_per_atom": 0.4, "centre_eV": -8.8, "lower_mark_eV": -10.6, "upper_mark_eV": -5.5}, "P 3p": {"electrons_per_atom": 1.1, "centre_eV": -6.74, "lower_mark_eV": -10.1, "upper_mark_eV": -3.3}, "O 2p": {"electrons_per_atom": 5.1, "centre_eV": -4.38, "lower_mark_eV": -8.6, "upper_mark_eV": -1.9}}, "shares_within_0.3_eV_of_the_valence_band_top_percent": {"Mn 3d": 67, "O 2p": 24, "P 3p": 1, "the rest": 8}, "shares_within_0.3_eV_of_the_conduction_band_bottom_percent": {"H 1s": 12, "Mn 3d": 4, "O 2p": 3, "P 3p": 1, "the rest": 81}, "shares_of_the_highest_filled_state_percent": {"Mn 3d": 66, "O 2p": 26, "P 3p": 1, "the rest": 7}, "shares_of_the_lowest_empty_state_percent": {"H 1s": 12, "Mn 3d": 2, "O 2p": 1, "the rest": 84}}, "structure": {"cell": {"a": 7.107, "b": 7.893, "c": 9.412, "beta": 101.03}, "sites": [["Mn", "4a", 0, 0, 0], ["H", "8f", 0.2016, 0.2947, 0.1417], ["P", "8f", 0.1686, 0.3774, 0.687], ["O", "4e", 0, 0.5303, 0.25], ["O", "8f", 0.0935, 0.2246, 0.6033], ["O", "8f", 0.1807, 0.1745, 0.1725], ["O", "8f", 0.2439, 0.0158, 0.8889]], "relaxed_in": "r²SCAN+U (U = 1.7 eV on Mn)", "starting_structure": "a calculated one from the Materials Project"}, "ground_state": {"method": "r²SCAN+U", "program": "our DFT code", "energy_above_hull_meV_per_atom": 0, "magnetic_order": "antiferromagnetic"}, "notes_on_the_results": {"notes": ["What a shell has below the lowest energy that is counted, as in the 2s bands of N, O and F, is left out, so its count can be short. That limit may run through a band here, so the marks and centres of H 1s and P 3p may depend on it.", "The rest of the states lies in shells that aren't named, such as most elements' outer s, or in no orbital, as between the atoms. At the conduction-band bottom it is so large that the named shells are a poor description. Most metals' empty p shells aren't projected on, so their neighbours' counts and shares take in part of that weight."]}, "run_times": {"this_property": ["Our DFT code, r²SCAN+U single point with density of states (48 atoms, 48 k-points, 336-point k-mesh for the density of states, spin-polarised): 3.2 min on 16 vCPUs (AMD EPYC)."]}}